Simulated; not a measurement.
{"formula": "BiIn2RuO8", "space_group": "Cmmm", "property": "band gap", "method": {"name": "HSE06, without phonons or spin–orbit coupling", "program": "dft", "known_error": "In our one test on a magnet of a 4d or 5d metal HSE06's gap was about 2 eV wider than the measured one, and in 44 magnetic insulators of 3d metals it missed by 0.7 eV on average."}, "notes": ["Whether the gap is direct is judged in the zone of the magnetic cell, which is twice as large as the crystal's primitive cell and folds its bands.", "Spin–orbit coupling, which is left out, may narrow or close this gap.", "In our tests on 266 insulators with bismuth, it took 0.45 eV off the gap in the median, and up to 1.7.", "An atomic sphere holds only a third to three quarters of a 4d or 5d ion's spin.", "The remaining notes are on the crystal's structure and ground state.", "The magnetic orders were compared without spin–orbit coupling, which is strong on Ru, and can change which is lowest.", "r²SCAN can choose the wrong magnetic order, or give one to a crystal that really has none."], "caution": "Some of these results are doubtful; see the notes after them.", "values": {"band_gap_eV": 1.51, "gap_type": "indirect", "least_direct_gap_eV": 1.57, "band_gap_with_spin_orbit_eV": null, "sizes_of_the_largest_moments_within_atomic_spheres_μB": {"Ru": 0.59}}, "structure": {"cell": {"a": 6.729, "b": 6.881, "c": 6.532}, "sites": [["Bi", "2a", 0, 0, 0], ["In", "4l", 0, 0.5, 0.2555], ["Ru", "2d", 0, 0, 0.5], ["O", "4g", 0.3076, 0, 0], ["O", "4h", 0.2799, 0, 0.5], ["O", "8n", 0, 0.1855, 0.2711]], "relaxed_in": "r²SCAN", "starting_structure": "a calculated one from the Alexandria database"}, "ground_state": {"method": "r²SCAN", "program": "dft", "energy_above_hull_meV_per_atom": 42, "band_gap_eV": 0.26, "band_gap_with_spin_orbit_eV": 0.27, "magnetic_order": "antiferromagnetic"}, "notes_on_the_results": {"notes": ["HSE06 can hold up moments and open a false gap in a compound of a 4d or 5d metal that is really a metal, as many ruthenates and molybdates are.", "HSE06 with spin–orbit coupling isn't set up here for magnets. The change that the coupling makes in r²SCAN would leave a gap of 1.52 eV, but what it does to this partly filled shell there needn't hold in HSE06."]}, "run_times": {"this_property": ["HSE06 single point with band energies, 2 runs (24 atoms, 30 k-points, bands at 5 k-points, spin-polarised): 71 to 91 s each on 16 vCPUs (AMD EPYC)."]}}